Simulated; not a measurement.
{"material": "anatase TiO₂ with 3 B for Ti and 1 interstitial B in 12 formula units, in the lowest arrangement found, stress-free", "wanted": "its permittivity, soft modes and gap, as a capacitor's dielectric", "series": ["anatase TiO₂ with 3 M for Ti and 1 interstitial M in 12 formula units, in the lowest arrangement found, stress-free: M changes", "anatase TiO₂ with n times 3 B for Ti and 1 interstitial B, in the lowest arrangement found, stress-free: the share changes"], "method": "Plane-wave PAW DFT in VASP 6.6.1 (a patched build, r10 and r13), at 0 K and without spin, in a neutral periodic cell, Ti₉B₄O₂₄. It has a cutoff of 600 eV, mostly the GW potentials, a correction for Pulay stress, and 16 k-points, moved a quarter of a step off Γ. The learned potential PET-MAD relaxed all 120 distinct arrangements of the added and missing atoms. It then searched for distortions from 222 shaken starts, and PBEsol relaxed its lowest 2 minima and went on from the lowest. The arrangements had two searches, of which the second and longer favoured symmetric ones, and replaced the first only if PBEsol put it 3 meV per formula unit lower. As the cell repeats, its added B atoms form endless sheets of sites under 4 Å apart, with the arrangement that is lowest in r²SCAN+rVV10 and the LDA. As the cell repeats, its added B atoms form endless rows of sites under 4 Å apart, with the arrangement that is lowest in PBEsol. Each functional relaxed the atoms and the lattice itself, and went on downhill wherever a vibration at Γ was unstable, alone or with a strain, whose stiffness was taken from the learned potential. So only distortions with this cell's period were tried. PBEsol had put another form of the anatase cell, with 7.8% less volume, within 1 meV per formula unit of its own, so r²SCAN+rVV10 and the LDA then relaxed it too. Since the functionals then had different forms of the anatase cell, PBEsol relaxed another functional's form too. That gave no minimum of this phase over 0.5 meV per formula unit below the one that each functional already had, which may be such a form itself. Each functional's values are for the lowest minimum of this phase that it reached, to within 0.5 meV per formula unit, and any force constants that it takes from PBEsol are for PBEsol's own relaxation of that form or of its start. Force constants are by central differences: along all 108 directions in PBEsol, and along the soft and polar ones (15 in r²SCAN+rVV10 and 21 in the LDA) in the others, with PBEsol's between the rest. Optical permittivities and Born charges are by perturbation theory, which VASP doesn't have for meta-GGAs. So each permittivity that is labelled r²SCAN+rVV10 has that functional's structure and forces, but PBEsol's optical part and Born charges on that structure. For fields of 1 MV/cm, the atoms are relaxed at fixed strain under the field's forces on their zero-field Born charges, with the symmetry that the field leaves. Gaps are on a finer mesh through Γ. A hybrid's is for the r²SCAN+rVV10 structure, as PBEsol's gap there plus the hybrid's change from it on a coarse mesh. The dielectric-dependent hybrid is PBE0 with its share of exact exchange set to 1 over PBEsol's mean optical permittivity there.", "definitions": "Permittivities are relative and at fixed strain, for one domain with classical ions at 0 K, and have no part from moving walls, hopping defects or carriers. a, b and c are the conventional axes of the ideal anatase structure, as this cell deforms them. Where it shears them, values along a, b and c are along the three perpendicular directions that lie nearest to them. A mean is a third of the trace. A numerical range is for every force constant being 0.1 eV/Å² stiffer or softer, and a permittivity is given as over a value where a direction that carries a dipole is too flat to resolve. The permittivity between two fields is the change in electric displacement over the change in field, each applied to the relaxed cell. An axis's soft mode is the lowest transverse vibration that gives at least a tenth of the ions' permittivity along it, or else the one that gives most. Where several give about a tenth, a slight change in the forces can change which that is. A negative frequency is an imaginary one. A polar distortion is one that allows a polarisation which the ions on their ideal sites wouldn't, and may be only a dopant's off-centring. Shifts are from the nearest ideal sites, less the anions' mean shift. Their polarisation has no part from the electrons, and includes that of the atoms that move around a dopant or vacancy, which isn't ferroelectricity. Space groups hold within 0.012 Å, and coordinations are Hoppe's effective ones. A cell's framework is the bonds of the cations on Ti's sites, up to 1.3 times each one's mean length. The cell counts as its phase while it keeps most of the ideal framework's bonds, gains few others, and keeps roughly its shape, so it may be tilted, distorted, or rebuilt around a dopant.", "known_errors": ["Against measurements, where the first method is judged by marks that were set beforehand. In these checks alone, a cell with any polar distortion counts as having a 1/ε of 0, since none of the measured crystals is ferroelectric.", "1/ε of rutile, anatase, SnO₂ and GeO₂ at room temperature, in r²SCAN+rVV10, PBEsol and the LDA: 7 values are off by a mean 27%, 31% and 21%, or with signs −23%, −31% and −19% (mark 20%). That misses.", "1/ε of rutile, titanates and BaZrO₃ under 50 K, in r²SCAN+rVV10, PBEsol and the LDA: 6 values are off by a mean 32%, 49% and 31%, or with signs −27%, −49% and −2.7% (mark 20%). That misses.", "1/ε between undoped oxides or their axes, in r²SCAN+rVV10, PBEsol and the LDA: 20 changes are off by 23%, 24% and 26% of their mean size (mark 50%); the sign is right in 20, 20 and 20 of 20 (mark 80%). That passes. Scored again afterwards, with each polar cell's own permittivity: 20 changes are off by 24%, 26% and 26% of their mean size; the sign is right in 20, 19 and 20 of 20.", "1/ε with doping or alloying, in rutile, perovskites and MgO, where Al in rutile has only a sign, in r²SCAN+rVV10, PBEsol and the LDA: 7 changes are off by 132%, 122% and 136% of their mean size (mark 50%); the sign is right in 8, 5 and 7 of 10 (mark 80%). That misses. Scored again afterwards, with each polar cell's own permittivity: 7 changes are off by 62%, 72% and 63% of their mean size; the sign is right in 8, 6 and 7 of 10.", "SrTiO₃'s permittivity between ±1 MV/cm at room temperature, from a fit that is probably extrapolated, and which of two directions in rutile a field lowers more, in r²SCAN+rVV10, PBEsol and the LDA: 1 value is off by 39%, 54% and 17%, or with signs 39%, 54% and 17% (mark 30%); the sign is right in 1, 1 and 1 of 1 (mark 100%). That misses.", "Undoped oxides' soft modes at room temperature, in r²SCAN+rVV10, PBEsol and the LDA: 11 values are off by a mean 17%, 27% and 15%, or with signs −14%, −27% and −9% (mark 15%). That misses.", "Undoped oxides' lattice constants at room temperature, in r²SCAN+rVV10, PBEsol and the LDA: 12 values are off by a mean 0.2%, 0.3% and 1.2%, or with signs −0.2%, −0.3% and −1.2% (mark 0.5%). That passes.", "Undoped oxides' optical permittivity, which for the first method is PBEsol's on its structure, in r²SCAN+rVV10, PBEsol and the LDA: 7 values are off by a mean 15%, 16% and 15%, or with signs 15%, 16% and 15% (mark 10%). That misses.", "Undoped oxides' gaps, mostly optical ones, in HSE06, the dielectric-dependent hybrid, r²SCAN+rVV10, PBEsol and the LDA: 18 values are off by a mean 8%, 6%, 29%, 42% and 40%, or with signs −2.6%, 3.0%, −29%, −42% and −40% (mark 10%); 11 changes are off by 38%, 20%, 38%, 48% and 43% of their mean size (mark 50%); the sign is right in 10, 11, 10, 9 and 10 of 11 (mark 80%). That passes.", "A ferroelectric cell's permittivity is that of one frozen domain. So a dopant or strain that makes it more polar can lower it here, and yet raise it at room temperature, by bringing the Curie point nearer. No such permittivity has a check against measurements.", "A finer k-mesh moved a soft mode's force constant by up to 0.1 eV/Å² in rutile, anatase and SrTiO₃, which is about 3% of a permittivity of 100, and 30% of one of 1,000. Equivalent axes can differ by as much. Four cases were repeated whole on finer meshes, which moved their gaps by under 1%.", "In the first 63 repeats in Quantum ESPRESSO, with other potentials, PBEsol's 1/ε differed by a median 3%. Soft crystals differed more: KTaO₃'s permittivity was about 330 here and 2,500 there, and BaO's 109 and 75.", "A doped cell is one arrangement, and not an average over them. So the arrangement, and the cell's shape, can decide the sign of a change, and of a trend with the share.", "The learned potential slightly favours polar forms. Of the first 135 cells that were searched again from another seed, two ended lower, by 1 and 4 meV per formula unit. "], "doubts": ["Some of these results are doubtful; see the notes after them."], "static_permittivity_along_a_b_c": {"r²SCAN+rVV10": [47.6, 25.7, 18.8], "PBEsol": [26.9, 26.0, 16.9], "LDA": [46.9, 25.9, 19.5]}, "mean_static_permittivity": {"r²SCAN+rVV10": 30.7, "PBEsol": 23.3, "LDA": 30.8}, "principal_static_permittivities": {"r²SCAN+rVV10": [18.0, 25.7, 48.5], "PBEsol": [16.8, 26.0, 27.1], "LDA": [19.1, 25.9, 47.4]}, "optical_permittivity_along_a_b_c": {"PBEsol on the r²SCAN+rVV10 structure": [5.82, 5.58, 5.35], "PBEsol": [5.18, 5.34, 4.91], "LDA": [5.93, 5.65, 5.42]}, "along each form's most polarisable axis (a in r²SCAN+rVV10 and the LDA, by r²SCAN+rVV10's values; a in PBEsol)": {"static_permittivity's_numerical_range": {"r²SCAN+rVV10": [46.4, 48.9], "PBEsol": [26.5, 27.4], "LDA": [45.8, 48.1]}, "permittivity_between_fields_of_±1_MV_per_cm": {"r²SCAN+rVV10": 48.5, "PBEsol": 26.8, "LDA": 47.3}, "polarisation_gained_in_each_field_uC_per_cm2": {"r²SCAN+rVV10": [4.56, 3.86], "PBEsol": [2.25, 2.33], "LDA": [4.33, 3.86]}, "energy_stored_in_each_field_J_per_cm3": {"r²SCAN+rVV10": [2.35, 1.88], "PBEsol": [1.11, 1.17], "LDA": [2.2, 1.9]}}, "soft_mode_along_a_b_c_per_cm": {"r²SCAN+rVV10": [114, 317, 86], "PBEsol": [179, 420, 333], "LDA": [115, 316, 83]}, "its_share_of_the_ions'_permittivity": {"r²SCAN+rVV10": [0.26, 0.13, 0.09], "PBEsol": [0.08, 0.1, 0.11], "LDA": [0.16, 0.09, 0.15]}, "the_cell's_lowest_and_highest_optical_vibration_per_cm": {"PBEsol": [84, 1365]}, "gap_eV": {"r²SCAN+rVV10": 2.75, "PBEsol": 2.6, "LDA": 2.37, "HSE06": 3.94, "dielectric-dependent hybrid": 4.02}, "dielectric-dependent_hybrid's_share_of_exact_exchange": 0.179, "space_group": {"r²SCAN+rVV10": "P1, whose arrangement is itself polar", "PBEsol": "P1, whose arrangement is itself polar", "LDA": "P1, whose arrangement is itself polar"}, "a_b_c_A": {"r²SCAN+rVV10": [3.872, 3.875, 8.535], "PBEsol": [3.788, 3.75, 9.83], "LDA": [3.832, 3.85, 8.44]}, "angles_deg": {"r²SCAN+rVV10": [89.5, 89.3, 90.4], "PBEsol": [90.5, 90.4, 88.5], "LDA": [89.7, 89.5, 90.3]}, "volume_per_formula_unit_A3": {"r²SCAN+rVV10": 32.01, "PBEsol": 34.9, "LDA": 31.13}, "mean_polar_shift_of_Ti_along_a_b_c_A": {"r²SCAN+rVV10": [0.016, -0.014, 0.044], "PBEsol": [-0.013, -0.133, 0.071], "LDA": [0.015, -0.018, 0.033]}, "polarisation_of_the_ions'_shifts_by_formal_charges_uC_per_cm2": {"r²SCAN+rVV10": 13.1, "PBEsol": 22.3, "LDA": 14.0}, "what_explains_them_in_r²SCAN+rVV10": {"by_element": {"Ti": {"mean_bond_A": 1.925, "shortest_bond_A": 1.765, "coordination": 5.3, "largest_shift_A": 0.55, "mean_PBEsol_born_charge_along_a_b_c_e": [5.88, 5.55, 5.07]}, "B": {"mean_bond_A": 1.446, "shortest_bond_A": 1.362, "coordination": 3.7, "largest_shift_A": 1.66, "mean_PBEsol_born_charge_along_a_b_c_e": [2.81, 2.8, 3.24]}, "O": {"largest_shift_A": 0.88, "mean_PBEsol_born_charge_along_a_b_c_e": [-2.67, -2.55, -2.44]}}, "framework's_bonds": {"ideal": 72, "lost": 9, "new": 2}, "valence_edge": {"over_the_mean_potential_at_the_oxygen_cores_eV": 122.53, "elements'_shares": {"O": 0.96}}, "conduction_edge": {"over_the_mean_potential_at_the_oxygen_cores_eV": 125.28, "elements'_shares": {"Ti": 0.91, "O": 0.08}}}, "changes": {"from": "anatase TiO₂, stress-free", "1000 over the mean static permittivity": {"r²SCAN+rVV10": 11.6, "PBEsol": 23.7, "LDA": 10.1, "methods_agree_on_the_sign": "yes"}, "the permittivity between fields of ±1 MV/cm along the most polarisable axis": {"r²SCAN+rVV10": -8.8, "PBEsol": -35.8, "LDA": -5.8, "methods_agree_on_the_sign": "yes"}, "the gap, in eV": {"r²SCAN+rVV10": 0.2, "PBEsol": 0.46, "LDA": 0.26, "HSE06": 0.25, "dielectric-dependent hybrid": 0.52, "methods_agree_on_the_sign": "yes"}}, "r²SCAN+rVV10_structure": {"cell_A": [[7.744, -0.025, 0.043], [1.945, 5.826, 4.302], [1.982, -5.799, 4.254]], "fractional_positions": {"Ti": "0.9810 0.3476 0.6695; 0.0131 0.9830 0.9912; 0.9757 0.7025 0.3846; 0.3760 0.1299 0.4053; 0.5495 0.9331 0.9677; 0.4881 0.6882 0.3575; 0.3585 0.4243 0.0930; 0.8370 0.1164 0.4190; 0.8703 0.4282 0.0917", "B": "0.2944 0.5315 0.7090; 0.5647 0.5328 0.7154; 0.9434 0.6983 0.7986; 0.3703 0.0138 0.7592", "O": "0.0997 0.1632 0.4380; 0.1046 0.4553 0.1321; 0.3992 0.4978 0.8515; 0.2457 0.3659 0.6300; 0.4977 0.0947 0.8034; 0.6041 0.1293 0.4219; 0.4228 0.2048 0.1730; 0.3625 0.9503 0.5767; 0.2565 0.6364 0.3229; 0.2611 0.9820 0.9233; 0.4609 0.5586 0.5720; 0.5973 0.4763 0.1278; 0.1305 0.7087 0.7892; 0.4698 0.8738 0.2126; 0.8951 0.5704 0.9118; 0.7393 0.3675 0.6353; 0.9687 0.2111 0.8547; 0.8873 0.2195 0.1996; 0.8883 0.9380 0.5500; 0.7489 0.6493 0.3376; 0.8140 0.8984 0.9065; 0.9494 0.6050 0.6020; 0.5880 0.7054 0.8078; 0.9865 0.8754 0.1919"}}, "notes_on_the_results": {"doubts": ["The anatase cell ends in another form in PBEsol than in r²SCAN+rVV10 and the LDA, so their values are for different structures, in which some distances differ by about 1.1 Å or more, even at one volume.", "The anatase cell is partly rebuilt, since in r²SCAN+rVV10 and the LDA its framework has 2 bonds that the ideal phase lacks.", "The functionals end in different forms of the anatase cell, whose framework's bonds number 65 in r²SCAN+rVV10, 61 in PBEsol and 66 in the LDA."]}, "run_times": ["a search with the learned potential PET-MAD (37 atoms): 499 s on 16 vCPUs (AMD EPYC).", "a search with the learned potential PET-MAD (37 atoms): 483 s on 32 vCPUs (AMD EPYC).", "PBEsol relaxation in VASP, 5 runs (37 atoms): 315 to 660 s each on 32 vCPUs (AMD EPYC, Intel Xeon).", "PBEsol forces on displaced atoms in VASP, 44 runs (37 atoms): 690 to 1,964 s each on 32 vCPUs (AMD EPYC, Intel Xeon).", "r²SCAN+rVV10 relaxation in VASP, 4 runs (37 atoms): 926 to 2,069 s each on 32 vCPUs (AMD EPYC, Intel Xeon).", "PBEsol permittivity and Born charges by perturbation theory in VASP, 3 runs (37 atoms): 1,496 to 1,686 s each on 32 vCPUs (AMD EPYC).", "r²SCAN+rVV10 forces on displaced atoms in VASP, 22 runs (37 atoms): 802 to 2,256 s each on 32 vCPUs (AMD EPYC, Intel Xeon).", "LDA relaxation in VASP, 3 runs (37 atoms): 254 to 652 s each on 32 vCPUs (AMD EPYC, Intel Xeon).", "LDA forces on displaced atoms in VASP, 12 runs (37 atoms): 379 to 1,431 s each on 32 vCPUs (AMD EPYC, Intel Xeon).", "r²SCAN+rVV10 relaxation under constant forces in VASP, 2 runs (37 atoms): 1,788 to 1,936 s each on 32 vCPUs (AMD EPYC, Intel Xeon).", "r²SCAN+rVV10 levels on a fine mesh in VASP (37 atoms): 610 s on 32 vCPUs (AMD EPYC).", "PBEsol relaxation under constant forces in VASP, 2 runs (37 atoms): 407 to 444 s each on 32 vCPUs (AMD EPYC).", "PBEsol levels on a fine mesh in VASP, 3 runs (37 atoms): 219 to 279 s each on 32 vCPUs (Intel Xeon).", "LDA permittivity and Born charges by perturbation theory in VASP (37 atoms): 1,954 s on 32 vCPUs (Intel Xeon).", "LDA relaxation under constant forces in VASP, 2 runs (37 atoms): 344 to 479 s each on 32 vCPUs (AMD EPYC, Intel Xeon).", "LDA levels on a fine mesh in VASP (37 atoms): 351 s on 32 vCPUs (AMD EPYC).", "HSE06 single point in VASP, 2 runs (37 atoms): 712 to 815 s each on 32 vCPUs (AMD EPYC).", "dielectric-dependent hybrid single point in VASP (37 atoms): 758 s on 32 vCPUs (AMD EPYC)."]}